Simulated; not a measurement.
{"formula": "TiVW", "space_group": "P-1", "property": "orbital make-up of the electronic states", "method": {"name": "r²SCAN, with Löwdin's projections of the states", "program": "our DFT code", "known_error": "In our tests on 61 crystals, our DFT code and VASP agreed within 0.05 eV on a centre and 1 point on a share nine times in ten, but another choice of orbitals often changes a share by 10 to 60% of itself, and typically moves a centre by 0.1 eV, or by 0.3 for an early metal's d and 0.7 for a metal's p."}, "notes": ["Our DFT code projects the states on free atoms' orbitals, made orthogonal by Löwdin's method, and our own script averages over energy, so counts and shares are approximate.", "A shell's centre is the mean energy of the middle 80% of its filled states, over all its element's atoms, and its marks are the means around their 10% and 90% points. Its count includes its share of the bonds, so a formally empty shell has one too.", "Energies are from the Fermi level, and states are counted down to −17 eV. A shell may have gaps between its marks, so its centre is a mean and needn't be a level. Weight in a distant band can pull a mark far out, and the centre too.", "Densities of states are of both spins, and are converged to about 5%, except beside narrow peaks and in dips. Those at the Fermi level are averaged over about 0.1 eV, so beside a steep edge they take in its tail.", "The rest of the states lies in shells that aren't named, such as most elements' outer s, or in no orbital, as between the atoms. Most metals' empty p shells aren't projected on, so their neighbours' counts and shares take in part of that weight.", "These states are calculated without spin–orbit coupling, which would split W 5d.", "The remaining notes are on the crystal's structure and ground state.", "The crystal's structure is within 0.1 Å of space group C2/m."], "caution": "The crystal's structure or ground state is in some doubt; see the notes after the results.", "values": {"filled_shells": {"Ti 3d": {"electrons_per_atom": 2.9, "centre_eV": -1.24, "lower_mark_eV": -3.1, "upper_mark_eV": -0.2}, "V 3d": {"electrons_per_atom": 3.9, "centre_eV": -1.37, "lower_mark_eV": -3.2, "upper_mark_eV": -0.3}, "W 5d": {"electrons_per_atom": 5.1, "centre_eV": -2.34, "lower_mark_eV": -4.1, "upper_mark_eV": -0.7}}, "states_at_the_fermi_level_per_eV_per_atom": 1.1, "mean_states_per_eV_per_atom_in_ranges_from_the_fermi_level": {"−1.5 to 0 eV": 1.41, "−0.3 to 0 eV": 1.35, "0 to 0.3 eV": 1.04, "0 to 1.5 eV": 0.73}, "shares_at_the_fermi_level_percent": {"Ti 3d": 37, "V 3d": 32, "W 5d": 16, "the rest": 15}, "states_at_the_fermi_level_per_eV_per_atom_of_its_element": {"Ti 3d": 1.21, "V 3d": 1.06, "W 5d": 0.53}}, "structure": {"cell": {"a": 2.722, "b": 2.751, "c": 13.143, "alpha": 89.22, "beta": 89.17, "gamma": 69.27}, "sites": [["Ti", "2i", 0.2224, 0.2295, 0.4056], ["V", "2i", 0.2443, 0.2453, 0.0748], ["W", "2i", 0.2657, 0.2614, 0.7658]], "relaxed_in": "r²SCAN", "starting_structure": "a calculated one from the Alexandria database"}, "ground_state": {"method": "r²SCAN", "program": "our DFT code", "energy_above_hull_meV_per_atom": 72, "magnetic_order": "antiferromagnetic"}, "notes_on_the_results": {"notes": ["Within 1.5 eV of the Fermi level the density of states, per eV and atom and averaged over about 0.1 eV, is highest (1.56) at −0.60 eV. It stays above half of that from −2.33 to +0.68 eV, which reaches beyond those 1.5 eV. Within 1.5 eV of the Fermi level it is lowest (0.40) at +0.95 eV.", "The remaining notes are on the crystal's structure and ground state.", "The crystal's relaxation began in space group Cmme with 6 atoms in the primitive cell, and didn't keep that symmetry.", "Only some starts reach its moments, and DFT often gives such a metal moments that the real one lacks, so this one's may not be real."]}, "run_times": {"this_property": ["Our DFT code, r²SCAN single point with density of states (12 atoms, 273 k-points, 1,560-point k-mesh for the density of states, spin-polarised): 2.4 min on 16 vCPUs (Intel Xeon)."]}}